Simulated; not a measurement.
{"formula": "Na3UNp2S6", "space_group": "C2/m", "property": "Mössbauer parameters", "of": {"nucleus": "237Np"}, "method": {"name": "r²SCAN", "program": "dft", "known_error": "In our tests its isomer shifts missed 6 measured ones by 6 mm/s on average, of a range of 92."}, "notes": ["The parameters are for atoms at rest. They are calculated with harder PAW data than usual. Velocities are for the γ ray of 59.54 keV. The coupling is eQVzz, for the ground level's tabulated quadrupole moment Q of +3886 mb (Stone, IAEA, INDC(NDS)-0833, 2021).", "The isomer shift is against NpAl₂, from the density at the nucleus by a straight line that is fitted to the measured shifts of 6 sites. So few sites, of which only one is in a metal, make the known error itself unsure. The one of Np(VI) was missed by 16 mm/s when it was left out of the fit. We haven't compared this nucleus's calculated couplings with measured ones.", "Spin–orbit coupling is left out, which can move the gradients at and beside U and Np. In our tests it moved some heavy elements' by next to nothing, and Bi's in Bi₂Se₃ by over half.", "The gradients are those of the magnetic state, whose order, uneven filling of the orbitals or slight distortion can give a site a gradient or an asymmetry that the structure's symmetry forbids.", "The remaining notes are on the crystal's structure and ground state.", "A partly filled 5f shell has several states in r²SCAN, and a calculation can end in one that is up to 0.1 eV per atom above the lowest, with another gap and another ranking of the magnetic orders.", "The ground state's moments on uranium and neptunium are the spins alone, without the orbital moments that spin–orbit coupling brings. The real moments on uranium and neptunium, and their order, may be quite different, or they may vanish.", "r²SCAN puts the filled 5f levels of uranium and neptunium too high and the empty ones too low, so the real gap may be much wider than r²SCAN's.", "The ground state's two gaps alone don't show whether spin–orbit coupling has inverted the bands.", "With spin–orbit coupling a gap in r²SCAN is usually too narrow, unless the bands are inverted, so it needn't be nearer the real one than the gap without.", "r²SCAN can choose the wrong magnetic order, or give one to a crystal that really has none."], "values": {"sites": {"Np": {"isomer_shift_mm_per_s": 24, "quadrupole_coupling_mm_per_s": null}}}, "structure": {"cell": {"a": 7.085, "b": 12.294, "c": 7.045, "beta": 109.52}, "sites": [["Na", "2a", 0, 0, 0], ["Na", "4g", 0, 0.3329, 0], ["U", "2d", 0, 0.5, 0.5], ["Np", "4h", 0, 0.1666, 0.5], ["S", "4i", 0.2463, 0, 0.7333], ["S", "8j", 0.244, 0.3335, 0.7342]], "relaxed_in": "r²SCAN", "starting_structure": "a calculated one from the Alexandria database"}, "ground_state": {"method": "r²SCAN", "program": "dft", "energy_above_hull_meV_per_atom": 1, "magnetic_order": "antiferromagnetic"}, "notes_on_the_results": {"notes": ["At Np the calculation gives a quadrupole coupling eQVzz of +21.83 mm/s, from Vzz = +11.2 at 53° to its shortest bond (to S) and η = 0.33, with Vzz in 10²¹ V/m².", "No quadrupole coupling is given as a value, since the f shell may be partly filled, and this calculation can't be relied on for which of its orbitals are filled.", "No hyperfine field is given, since at Np it usually comes mostly from the 5f electrons' orbital moment, which needs spin–orbit coupling."]}, "run_times": {"this_property": ["r²SCAN single point with electric field gradients (24 atoms, 75 k-points, spin-polarised, 800 eV cutoff): 3.0 min on 16 vCPUs (AMD EPYC)."]}}